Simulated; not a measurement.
{"formula": "Cs2RbI3", "space_group": "P-3m1", "property": "refractive index and optical absorption", "method": {"name": "r²SCAN+rVV10 by independent particles, moved to HSE06's gap, without excitons, local fields, phonons or spin–orbit coupling", "program": "dft", "known_error": "In our tests on 54 crystals with direct gaps over 1.2 eV, it missed the refractive index measured below the gap by 3% on average, while Abbe numbers were about a quarter too high, and absorption near the edge was often only half the measured."}, "notes": ["The onsets rest on HSE06's gap, which is too narrow in such halides, and leave out excitons, which lower a real edge and so take back part of that error. In our tests on five, that gap lay from 1.5 eV under the measured edge of absorption to 0.3 above it.", "The remaining notes are on the crystal's structure and ground state.", "The gap of a halide in r²SCAN+rVV10 is typically 25 to 35% too narrow, by our tests.", "With spin–orbit coupling a gap in r²SCAN+rVV10 is usually too narrow, so it needn't be nearer the real one than the gap without."], "caution": "Some of these results are doubtful; see the notes after them.", "structure": {"cell": {"a": 5.327, "c": 13.129}, "sites": [["Cs", "2d", "1/3", "2/3", 0.3269], ["Rb", "1a", 0, 0, 0], ["I", "1b", 0, 0, 0.5], ["I", "2d", "1/3", "2/3", 0.8465]], "relaxed_in": "r²SCAN+rVV10", "starting_structure": "a calculated one from the Open Quantum Materials Database"}, "values": {"refractive_index_at_long_wavelengths": 1.7, "electronic_permittivity": 2.89, "refractive_index_at_589_nm": 1.74, "refractive_index_at_589_nm_by_polarisation": {"across c": 1.73, "along c": 1.74}, "birefringence_at_long_wavelengths": 0.002, "birefringence_at_589_nm": 0.002, "abbe_number": 27, "onset_of_direct_absorption_at_1_per_μm_eV": 4.97, "onset_above_band_gap_eV": 0.02, "onset_of_direct_absorption_at_10_per_μm_eV": 5.46, "direct_absorption_at_589_nm_per_μm": 0, "efficiency_of_an_ideal_solar_cell_0.5_μm_thick_by_direct_absorption_percent": 0.0}, "ground_state": {"method": "r²SCAN+rVV10", "program": "dft", "energy_above_hull_meV_per_atom": 29, "magnetic_order": "none"}, "notes_on_the_results": {"notes": ["Every transition is moved up by 0.53 eV, which makes the least direct gap 4.95 eV, as in HSE06. That is also its band gap.", "The transition across r²SCAN+rVV10's least direct gap, at Γ, is allowed: its Kane energy 2|p|²/m is 7.20 eV, as a mean over polarisations (7.1 across c and 7.3 along c). That is summed over the 3 transitions within about 0.03 eV of the lowest.", "The polarisations' onsets lie close together: their spread, from where one reaches 1 per μm to where all do, is 0.01 eV.", "Up to 12 eV, the mean ε₂, smoothed by 0.1 eV, has peaks of 4.4 at 7.0 eV, 5.0 at 8.5 eV and 1.3 at 11.4 eV.", "Spin–orbit coupling, which is left out, narrows the least direct gap by 0.34 eV, and may move the onsets by as much."]}, "run_times": {"this_property": ["HSE06 single point with band energies (6 atoms, 36 k-points, bands at 3 k-points): 11 s on 16 vCPUs (AMD EPYC).", "r²SCAN+rVV10 single point with independent-particle optics (6 atoms, 81 k-points, 92 bands, k·p interpolation between the k-points): 46 s on 4 vCPUs (Intel Xeon).", "r²SCAN+rVV10 single point with independent-particle optics (6 atoms, 81 k-points, 1 k-point for the optics, 23 empty bands): 23 s on 4 vCPUs (Intel Xeon).", "Together these used 7.5 vCPU-minutes."]}}